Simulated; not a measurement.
{"formula": "Y2MgIn", "space_group": "P4/mmm", "property": "electric field gradients and quadrupole couplings", "method": {"name": "r²SCAN", "program": "dft", "known_error": "In our tests on 74 crystals, 83 quadrupole couplings of various elements lay typically 10% from the measured ones, and within 25% four times in five, though small ones can be far off."}, "notes": ["The gradients are for atoms at rest. Vzz is the tensor's principal value of largest size. A coupling is the size of eQVzz/h, for the isotope's tabulated quadrupole moment Q (Stone, IAEA, INDC(NDS)-0833, 2021).", "Spin–orbit coupling is left out, which can move the gradients at and beside In. In our tests it moved some heavy elements' by next to nothing, and Bi's in Bi₂Se₃ by over half."], "caution": "Some of these results are doubtful; see the notes after them.", "structure": {"cell": {"a": 3.808, "c": 7.411}, "sites": [["Y", "2g", 0, 0, 0.2503], ["Mg", "1c", 0.5, 0.5, 0], ["In", "1d", 0.5, 0.5, 0.5]], "relaxed_in": "r²SCAN", "starting_structure": "a calculated one from the Open Quantum Materials Database"}, "values": {"sites": {"Y": {"Vzz_1e21_V_per_m2": -0.13, "asymmetry": 0.0}, "Mg": {"Vzz_1e21_V_per_m2": 1.06, "asymmetry": 0.0, "isotope": "25Mg", "quadrupole_coupling_size_MHz": 5.12, "highest_NQR_line_MHz": 1.54}, "In": {"Vzz_1e21_V_per_m2": -6.57, "asymmetry": 0.0, "Vzz_axis": "along c", "isotope": "115In", "quadrupole_coupling_size_MHz": 123, "highest_NQR_line_MHz": 20.4}}}, "ground_state": {"method": "r²SCAN", "program": "dft", "energy_above_hull_meV_per_atom": 23, "magnetic_order": "none"}, "notes_on_the_results": {"notes": ["By Löwdin's projections, In's p orbital along the axis of Vzz holds 1.02 electrons, and the two across it 0.81 each on average. These counts move charge from anions to cations, so they compare only between sites with like neighbours, and to about 0.03 electron. In our tests such counts followed large changes of a gradient, but not always those of about 10%.", "At Y and Mg, a coarser mesh of k-points may change the gradient by up to a quarter, or by 0.04 × 10²¹ V/m² where it is small.", "The remaining notes are on the crystal's structure and ground state.", "Another structure of this formula, one built by analogy with a form of Dy₂MgIn, in space group Fm-3m, lies 23 meV per atom below the crystal."]}, "run_times": {"this_property": ["r²SCAN single point with electric field gradients (4 atoms, 9,522 k-points): 26 s on 16 vCPUs (Intel Xeon).", "r²SCAN single point with electric field gradients (4 atoms, 3,584 k-points): 30 s on 4 vCPUs (Intel Xeon).", "r²SCAN single point (4 atoms, 1,960 k-points): 26 s on 4 vCPUs (Intel Xeon).", "Together these used 11 vCPU-minutes."]}}